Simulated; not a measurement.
{"formula": "CuGa3", "space_group": "P4/mmm", "property": "electric field gradients and quadrupole couplings", "method": {"name": "r²SCAN", "program": "dft", "known_error": "In our tests on 74 crystals, 83 quadrupole couplings of various elements lay typically 10% from the measured ones, and within 25% four times in five, though small ones can be far off."}, "notes": ["The gradients are for atoms at rest. Vzz is the tensor's principal value of largest size. A coupling is the size of eQVzz/h, for the isotope's tabulated quadrupole moment Q (Stone, IAEA, INDC(NDS)-0833, 2021). A site's number counts its element's sites in the structure's order."], "caution": "Some of these results are doubtful; see the notes after them.", "structure": {"cell": {"a": 2.818, "c": 7.784}, "sites": [["Cu", "1a", 0, 0, 0], ["Ga", "1b", 0, 0, 0.5], ["Ga", "2h", 0.5, 0.5, 0.2174]], "relaxed_in": "r²SCAN", "starting_structure": "a calculated one from the Alexandria database"}, "values": {"sites": {"Cu": {"Vzz_1e21_V_per_m2": 0.31, "asymmetry": 0.0, "Vzz_axis": "along c", "isotope": "63Cu", "quadrupole_coupling_size_MHz": 1.66, "highest_NQR_line_MHz": 0.83}, "Ga1": {"Vzz_1e21_V_per_m2": 1.41, "asymmetry": 0.0, "isotope": "69Ga", "quadrupole_coupling_size_MHz": 5.82, "highest_NQR_line_MHz": 2.91}, "Ga2": {"Vzz_1e21_V_per_m2": 0.29, "asymmetry": 0.0, "isotope": "69Ga", "quadrupole_coupling_size_MHz": 1.2, "highest_NQR_line_MHz": 0.599}}}, "ground_state": {"method": "r²SCAN", "program": "dft", "energy_above_hull_meV_per_atom": 140, "magnetic_order": "none"}, "notes_on_the_results": {"notes": ["By Löwdin's projections, Cu's d orbitals hold 9.71 electrons, and dxy + dx²−y² − (dxz + dyz)/2 − dz² is +0.02, with z along the axis of Vzz. These counts move charge from anions to cations, so they compare only between sites with like neighbours, and to about 0.03 electron. A positive imbalance makes Vzz more positive, but uneven p orbitals, which aren't counted, often outweigh it.", "At Ga1 and Ga2, a coarser mesh of k-points may change the gradient by up to a quarter, or by 0.04 × 10²¹ V/m² where it is small.", "The remaining notes are on the crystal's structure and ground state.", "Another structure of this formula, one from Alexandria in space group Immm, lies 98 meV per atom below the crystal."]}, "run_times": {"this_property": ["r²SCAN single point with electric field gradients (4 atoms, 15,680 k-points): 25 s on 16 vCPUs (Intel Xeon).", "r²SCAN single point with electric field gradients (4 atoms, 6,174 k-points): 44 s on 4 vCPUs (Intel Xeon).", "r²SCAN single point (4 atoms, 3,468 k-points): 24 s on 4 vCPUs (Intel Xeon).", "Together these used 11 vCPU-minutes."]}}